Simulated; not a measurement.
{"formula": "MnNi2P", "space_group": "Pnma", "property": "Bader charges", "method": {"name": "r²SCAN, with Bader's analysis of the density", "program": "our DFT code", "known_error": "In our tests on over 100 crystals, our DFT code's and VASP's mean charges of an element differed by 0.01 e in the median, and by about 0.3 e at most, in perchlorates, where our DFT code's match a calculation with all the electrons."}, "notes": ["A Bader charge is not an oxidation state: in a salt it's usually smaller, and in an alloy it also counts how the atoms share the space.", "Our own script averages the atoms' charges, and gives any maximum of the density on a bond between two like atoms of a non-metal or metalloid to those atoms.", "Electrons between the atoms, as in an electride, count as an atom's unless the density has a maximum there.", "The remaining notes are on the crystal's structure and ground state.", "A non-collinear magnetic order, of which none was calculated, may be lower.", "r²SCAN can give a metal moments that are too large, or that the real one lacks, and can choose the wrong order."], "caution": "The crystal's structure or ground state is in some doubt; see the notes after the results.", "values": {"mean_charges_e": {"Mn": 0.91, "Ni": -0.1, "P": -0.71}, "mean_basin_volumes_Å3": {"Mn": 10.8, "Ni": 11.3, "P": 13.5}}, "structure": {"cell": {"a": 6.464, "b": 6.287, "c": 4.628}, "sites": [["Mn", "4c", 0.0327, 0.25, 0.1163], ["Ni", "8d", 0.1756, 0.0527, 0.6047], ["P", "4c", 0.3839, 0.25, 0.8794]], "relaxed_in": "r²SCAN", "starting_structure": "a calculated one from the Alexandria database"}, "ground_state": {"method": "r²SCAN", "program": "our DFT code", "energy_above_hull_meV_per_atom": 0, "magnetic_order": "antiferromagnetic"}, "notes_on_the_results": {"notes": ["The remaining notes are on the crystal's structure and ground state.", "In its magnetic order, a distortion shifts atoms by up to 0.02 Å, which is averaged out in the structure that is given."]}, "run_times": {"this_property": ["Our DFT code, r²SCAN single point with Bader charges (32 atoms, 224 k-points, spin-polarised): 3.1 min on 16 vCPUs (Intel Xeon)."]}}